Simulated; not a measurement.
{"formula": "Al2Te5", "space_group": "C2/m", "property": "point defect", "of": {"defect": "Sb on Te's site", "site": ["Te", "2a", 0, 0, 0]}, "method": {"name": "DD-RSH-CAM supercell at one k-point, with the atoms held where r²SCAN+rVV10 left them after a search in PBEsol, and corrected for its size", "program": "VASP 6.6.1, with our DFT code for the band gap and the permittivities, and pydefect 0.10.1 for the correction", "known_error": "Four deep acceptors' levels were 0.4 to 1.2 eV deeper than measured."}, "notes": ["Charges from +1 to −1 were calculated, in a supercell of 49 atoms whose images lie 9.9 Å apart. There, at one mean-value k-point, away from Γ, VASP relaxed nine defect structures with PBEsol, and then, with r²SCAN+rVV10, the best at each charge that the defect held. A relaxation stops, often at its first step in the second functional, once it is predicted to gain under 4 meV more in the first or 8 meV in the second, and that gain is counted. One that runs out of steps may have up to 50 meV left. The size correction (after Kumagai and Oba) uses a static permittivity of 8 to 55 by axis. Of three sites it is on the one that is lowest at a charge of −1, by 0.04 and 0.38 eV in PBEsol. Its other charges were started only there, and on another site its levels may differ.", "Only the nearest neighbours are listed, so longer bonds may be left out.", "The remaining notes are on the crystal's structure and ground state.", "Without spin–orbit coupling, a narrow gap in r²SCAN+rVV10 of a compound of Sb, Te, Hg or Tl can be too wide as well as too narrow."], "caution": "Some of these results are doubtful; see the notes after them.", "values": {"host_band_gap_eV": 1.48, "stable_charges": [1, 0, -1], "transition_levels": [{"charges": "+1/0", "above_valence_band_eV": 0.62, "below_conduction_band_eV": 0.85}, {"charges": "0/-1", "above_valence_band_eV": 0.8, "below_conduction_band_eV": 0.67}]}, "structure": {"cell": {"a": 13.705, "b": 4.168, "c": 9.945, "beta": 126.79}, "sites": [["Al", "4i", 0.3726, 0, 0.5972], ["Te", "2a", 0, 0, 0], ["Te", "4i", 0.182, 0, 0.607], ["Te", "4i", 0.4116, 0, 0.1242]], "relaxed_in": "r²SCAN+rVV10", "starting_structure": "a calculated one from the Materials Project"}, "ground_state": {"method": "r²SCAN+rVV10", "program": "our DFT code", "energy_above_hull_meV_per_atom": 0, "magnetic_order": "none"}, "notes_on_the_results": {"notes": ["VASP then ran DD-RSH-CAM on three of the defect's structures and on the perfect cell, with the atoms held. Those are the states that were stable in r²SCAN or might become so, and the hybrid hasn't tested any other charge. The valence-band top is the perfect cell's highest level, moved by r²SCAN's step from its k-point to the true top, and the gap of 1.5 eV is DD-RSH-CAM's by our DFT code. These values leave out spin–orbit coupling, which narrows the ground state's gap by 0.03 eV. DD-RSH-CAM's share of exact exchange falls from 100% at short range to 10% at long range, which is the inverse of the crystal's electronic permittivity, and is half way between at 0.4 Å.", "As the Fermi level rises through the gap, the defect's charge goes from +1 to 0, then −1. (+1/0) lies 0.62 eV above the valence-band top and 0.85 eV below the conduction-band bottom. (0/−1) lies 0.80 eV above the valence-band top and 0.67 eV below the conduction-band bottom.", "Counting from the valence-band top, the study from r²SCAN+rVV10's energies, in HSE06's gap of 1.4 eV, has (+1/0) at 0.52 eV; (0/−1) at 0.83 eV. That puts (+1/0) 0.90 eV and (0/−1) 0.59 eV below HSE06's conduction-band bottom.", "At a charge of −1, it has 4 Te at 3.06 Å, where Te had 4 Te at 3.02 Å. At a charge of 0, with one unpaired electron and 51% of the atoms' spin on one Sb, it has 4 Te at 3.03 Å, where Te had 4 Te at 3.02 Å, and lies 0.4 Å off the site. At a charge of +1, it has 4 Te at 2.97 to 3.00 Å and 2 Al at 3.59 Å, where Te had 4 Te at 3.02 Å, and lies 0.8 Å off the site.", "The charge 0 is stable by only 0.09 eV, which is within this method's error, so it may not be stable at all."]}, "run_times": {"this_property": ["Our DFT code, r²SCAN DFPT permittivity and Born charges with their ground state (7 atoms, 81 k-points, 192-point k-mesh for the density and further k-points of its own for the field's response): 43 s on 16 vCPUs (AMD EPYC).", "Our DFT code, RPA@r²SCAN dielectric matrix at one q-point with its ground state (7 atoms, 3 k-points, 949 empty bands, 150 eV screening cutoff): 12 s on 16 vCPUs (AMD EPYC).", "Our DFT code, DD-RSH-CAM single point (7 atoms, 81 k-points): 1.8 min on 16 vCPUs (AMD EPYC).", "Our DFT code, DD-RSH-CAM's screened stand-in single point with band energies (7 atoms, 81 k-points, bands at 8 k-points): 4.1 min on 16 vCPUs (AMD EPYC).", "Our DFT code, r²SCAN single point, 2 runs (7 atoms): 9 s (48 k-points) and 14 s (180 k-points) on 4 vCPUs (AMD EPYC).", "Our DFT code, r²SCAN single point with band energies, 4 runs (7 atoms): from 9 s (48 k-points, bands at 10 k-points) to 16 s (48 k-points, bands at 61 k-points) on 4 vCPUs (AMD EPYC), summing to 54 s.", "Our DFT code, HSE06 single point with band energies (7 atoms, 81 k-points, bands at 8 k-points): 2.5 min on 16 vCPUs (AMD EPYC).", "Our DFT code, r²SCAN DFPT Γ-point phonons, permittivity and Born charges with their ground state (7 atoms, 81 k-points, 192-point k-mesh for the density and further k-points of its own for the field's response): 77 s on 16 vCPUs (AMD EPYC).", "pydefect, finite-size charge corrections, 10 runs: 2 to 4 s each on 4 vCPUs, summing to 26 s.", "Its runs, timed or not, include those on the perfect crystal, and the semilocal search for the defect's structures."]}}